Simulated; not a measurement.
{"material": "amorphous SiO₂/largely crystalline HfO₂ with an oxide layer of 75% Gd and 25% Dy", "family": "dipole layers between amorphous silica and largely crystalline hafnia", "design": {"dopant": "Dy", "codopant": "Gd", "share": 75}, "added_cations_1e14_per_cm2": {"Dy": 1.81, "Gd": 5.44}, "method": "Learned potentials made this structure. NEP89 quenched the two films, and PET-MAD relaxed them, and then, with every mass set to 25 u, melted the middle of the stack at 5000 K, held it at 3200 K for 4.5 ps, cooled it to 1400 K in 9 ps and then to 100 K, and relaxed it. r²SCAN in VASP at 420 eV (PAW, Γ point, dipole correction) then relaxed it for up to 12 steps, towards 0.12 eV/Å. Atoms tagged 0 stayed where the potentials put them, and those tagged 2 moved as one body. A threshold shift is the vacuum step of a blank, which is the same stack with a layer of HfO₂, less this stack's. The learned potential is poor for open 4f shells, so it melted Y in place of Dy, and only the DFT relaxation tells the two apart. There Dy is trivalent, with its 4f electrons held in the core, so their levels are left out of the gap. The learned potential is poor for open 4f shells, so it melted Y in place of Gd, and only the DFT relaxation tells the two apart. There Gd is trivalent, with its 4f electrons held in the core, so their levels are left out of the gap. Our DFT code has no PAW file of Eu, Gd or Yb with 4f in the core, so VASP calculated these cells. The undoped ones are our DFT code's.", "check_against_measurements": "This method missed its check: for six elements, differences between mean shifts were 0.32 V off, where 0.25 was allowed and predicting no change gives 0.44. That supports a large change's direction, and not its size. The other quantities are unchecked. Measured with Dy alone, in other stacks: about −0.25 V from a 1 nm cap, of which an unknown share reached the interface (Van Elshocht et al., Journal of Vacuum Science and Technology B 27, 209, 2009). Measured with Gd alone, in other stacks: about −0.35 V from a cap of unknown dose, though +0.11 V without the gate's silicon overlayer (Caraveo-Frescas et al., Applied Physics Letters, 2012).", "limits": "There is no silicon channel, gate metal or fixed charge, and the layer was put at the interface by hand. The potentials have no explicit long-range electrostatics. PET-MAD's energies favour large dipoles more than r²SCAN's do, so it probably exaggerates differences between layers. The slab's free faces can set its gap. The melt's height is fixed by an assumed volume for each oxide, which the added thickness mostly repeats.", "note": "This is one small glass. Its step scatters from glass to glass by 0.6 to 1.2 V, depending on the layer, so only the mean of many is a prediction. A state's shares are of its weight inside VASP's PAW spheres, and another division would give other shares.", "caution": "Some of these results are doubtful; see the notes after them.", "zero_of_the_shifts": "The blank only adds HfO₂ to HfO₂, which should shift nothing, yet its vacuum step lies 0.26 ± 0.05 V from that of the stack with no layer, for an unknown cause. So the zero of these shifts is unsure by about that much, and those from the blank were mostly more negative than the measured ones.", "threshold_shift_of_all_cells_V": {"mean": -0.475, "standard_error": 0.069, "cells": 128, "mean_from_the_stack_with_no_layer": -0.21}, "r2SCAN": {"vacuum_step_hafnia_less_silica_eV": -0.592, "slab_gap_eV": 4.325, "highest_filled_state_shares": {"O": 0.94, "Si": 0.0, "Hf": 0.04, "Dy": 0.0, "Gd": 0.02}, "lowest_empty_state_shares": {"O": 0.28, "Si": 0.08, "Hf": 0.41, "Dy": 0.03, "Gd": 0.2}, "threshold_shift_V": -1.233, "largest_force_left_eV_per_angstrom": 0.07, "dopants": {"Dy": {"effective_coordination_number": 4.24, "oxygen_bond_angstrom": 2.223, "share_of_its_oxygens_on_Si": 0.33, "share_of_its_oxygens_on_Hf": 0.44}, "Gd": {"effective_coordination_number": 5.25, "oxygen_bond_angstrom": 2.289, "share_of_its_oxygens_on_Si": 0.36, "share_of_its_oxygens_on_Hf": 0.56}}, "Si_O_Si_bridges": 44, "oxygens_on_one_Si": 8, "O_O_bonds": 0}, "structure_from_the_learned_potentials": {"cell_angstrom": [10.5, 10.5, 29.0], "elements": "O Si O O O O O O Si Si O O O Si O O O Si O O Si O O O Si Si O Si Si Si Si O O O O O O Si Si O Si O Si O O O O O Si Si O O O Si O O O Si O O Si O Si O O Si Si O O O O O Hf O O O Hf O O O O O O O O O Hf O Hf O O O O O O O Hf O O O O O Hf O Hf O O O Hf O Hf Hf Hf O O O Hf O Hf Hf O O O Hf Hf O Hf O Hf O O Hf O O O Hf O Hf Hf Hf O Hf O O O Dy O O O O Gd Gd O Gd Gd O Gd O O Dy O Gd O O", "tags": "11000011000111110101000110110001100010001001010111000100100101010110100021211122221122221212212211122111121222221212111121122122212211111212211111111111111111111111", "positions_angstrom": [[9.764, 0.872, 14.821], [0.709, 1.258, 9.28], [7.84, 9.416, 5.672], [8.157, 5.403, 7.461], [1.144, 0.239, 5.918], [3.814, 4.537, 5.659], [6.891, 8.607, 10.208], [7.011, 0.841, 9.594], [5.002, 1.686, 6.194], [2.759, 5.348, 6.622], [5.724, 2.92, 5.448], [5.569, 1.428, 12.318], [4.88, 10.171, 10.288], [4.981, 10.397, 11.89], [8.905, 3.113, 12.077], [6.048, 6.766, 12.113], [7.448, 3.324, 8.969], [10.031, 3.694, 11.014], [1.737, 1.59, 8.04], [3.432, 10.381, 12.417], [8.158, 5.497, 5.833], [0.932, 2.723, 5.72], [3.029, 6.828, 6.04], [9.33, 4.743, 9.929], [9.66, 8.915, 11.792], [9.995, 9.21, 8.724], [9.85, 8.605, 10.188], [0.733, 1.522, 14.552], [6.322, 9.556, 6.238], [4.019, 7.942, 6.656], [8.679, 4.283, 8.511], [5.052, 5.648, 10.076], [8.388, 7.91, 12.267], [1.177, 5.092, 6.52], [6.14, 9.698, 7.856], [0.122, 8.522, 5.675], [1.212, 1.173, 13.006], [4.744, 5.787, 8.518], [5.435, 4.437, 5.903], [9.903, 0.354, 8.773], [4.817, 5.786, 11.69], [5.652, 0.36, 5.577], [0.051, 3.935, 6.298], [4.99, 4.203, 12.284], [9.838, 3.474, 7.693], [5.202, 2.752, 10.102], [8.956, 8.503, 7.711], [1.678, 0.541, 10.433], [2.287, 0.966, 11.857], [6.307, 2.212, 9.044], [4.578, 7.365, 8.092], [5.369, 8.294, 5.824], [9.338, 4.465, 5.344], [6.875, 8.122, 11.786], [8.583, 6.984, 5.433], [2.973, 9.179, 6.565], [0.178, 2.534, 10.092], [1.333, 9.26, 6.522], [5.412, 1.902, 7.739], [3.167, 2.403, 11.808], [9.041, 8.372, 6.09], [6.043, 9.371, 12.55], [1.845, 1.586, 6.421], [9.051, 10.388, 12.016], [5.596, 4.886, 7.465], [4.77, 2.734, 11.626], [6.269, 9.891, 9.432], [3.397, 1.702, 6.011], [0.58, 4.405, 12.006], [3.217, 5.222, 8.204], [0.969, 8.95, 8.079], [6.674, 5.241, 5.204], [6.436, 7.812, 23.37], [8.485, 0.851, 17.705], [10.392, 6.073, 23.743], [2.645, 6.965, 17.351], [7.601, 2.382, 16.526], [6.398, 2.088, 19.689], [2.334, 9.569, 23.79], [5.139, 9.561, 23.74], [2.653, 4.314, 21.966], [10.433, 4.325, 21.78], [3.687, 9.524, 20.142], [6.331, 8.182, 16.036], [2.335, 6.064, 23.784], [7.908, 0.815, 21.979], [6.434, 0.812, 23.366], [7.58, 9.566, 23.796], [9.373, 4.41, 19.106], [10.439, 0.816, 21.783], [8.33, 3.965, 17.534], [10.384, 2.577, 23.734], [2.658, 0.814, 21.975], [8.739, 8.786, 16.603], [5.189, 7.806, 21.781], [7.911, 7.819, 21.985], [4.427, 7.354, 16.258], [7.994, 3.032, 14.723], [0.732, 3.142, 14.613], [5.182, 4.311, 21.774], [2.328, 2.568, 23.785], [6.419, 10.166, 19.116], [7.064, 9.644, 17.18], [9.024, 9.581, 20.13], [4.672, 0.684, 19.516], [10.441, 7.83, 21.79], [9.578, 6.519, 17.888], [7.905, 4.32, 21.973], [3.773, 6.063, 22.257], [7.576, 2.566, 23.785], [9.023, 6.069, 22.269], [1.185, 4.318, 23.363], [4.57, 4.234, 16.227], [5.188, 0.808, 21.778], [9.05, 2.604, 20.078], [5.138, 6.057, 23.735], [2.666, 7.91, 19.114], [5.968, 5.737, 16.457], [9.951, 7.755, 19.528], [5.859, 7.295, 19.726], [5.134, 2.564, 23.732], [9.053, 6.058, 20.246], [7.402, 7.8, 18.567], [1.191, 7.819, 23.373], [1.185, 0.818, 23.368], [3.73, 8.833, 15.116], [3.774, 9.565, 22.262], [7.58, 6.062, 23.794], [9.018, 2.569, 22.26], [6.422, 5.442, 19.501], [10.39, 9.577, 23.754], [3.769, 2.565, 22.255], [5.869, 3.047, 17.279], [3.645, 5.729, 15.165], [4.712, 7.952, 18.253], [7.814, 6.74, 16.704], [1.083, 5.773, 14.271], [6.431, 4.313, 23.362], [8.082, 0.856, 19.692], [9.027, 9.569, 22.274], [2.659, 7.817, 21.978], [5.43, 3.776, 19.287], [3.825, 2.628, 20.087], [3.837, 6.267, 20.122], [4.029, 0.573, 17.707], [3.99, 0.607, 15.633], [1.722, 0.755, 15.587], [0.899, 8.177, 15.551], [3.805, 4.332, 18.048], [0.642, 4.25, 18.324], [8.176, 1.35, 13.207], [0.713, 6.212, 16.429], [3.849, 2.862, 14.956], [2.484, 4.338, 13.522], [9.626, 4.537, 13.867], [1.232, 6.646, 19.752], [2.26, 4.633, 19.619], [9.015, 5.974, 15.356], [3.406, 6.211, 12.313], [2.031, 7.766, 13.759], [0.9, 8.907, 18.536], [0.149, 9.817, 16.552], [6.469, 0.649, 15.893], [0.519, 8.564, 12.542]]}, "structure_after_r2SCAN": {"cell_angstrom": [10.5, 10.5, 29.0], "elements": "O Si O O O O O O Si Si O O O Si O O O Si O O Si O O O Si Si O Si Si Si Si O O O O O O Si Si O Si O Si O O O O O Si Si O O O Si O O O Si O O Si O Si O O Si Si O O O O O Hf O O O Hf O O O O O O O O O Hf O Hf O O O O O O O Hf O O O O O Hf O Hf O O O Hf O Hf Hf Hf O O O Hf O Hf Hf O O O Hf Hf O Hf O Hf O O Hf O O O Hf O Hf Hf Hf O Hf O O O Dy O O O O Gd Gd O Gd Gd O Gd O O Dy O Gd O O", "tags": "11000011000111110101000110110001100010001001010111000100100101010110100021211122221122221212212211122111121222221212111121122122212211111212211111111111111111111111", "positions_angstrom": [[9.67, 1.07, 14.686], [0.691, 1.273, 9.268], [7.84, 9.416, 5.672], [8.157, 5.403, 7.461], [1.144, 0.239, 5.918], [3.814, 4.537, 5.659], [6.837, 8.623, 10.213], [6.978, 0.852, 9.608], [5.002, 1.686, 6.194], [2.759, 5.348, 6.622], [5.724, 2.92, 5.448], [5.497, 1.491, 12.288], [4.828, 10.204, 10.268], [4.912, 10.458, 11.87], [8.845, 3.162, 11.971], [6.032, 6.816, 12.132], [7.448, 3.324, 8.969], [10.004, 3.72, 10.955], [1.737, 1.59, 8.04], [3.366, 10.489, 12.405], [8.158, 5.497, 5.833], [0.932, 2.723, 5.72], [3.029, 6.828, 6.04], [9.324, 4.799, 9.894], [9.595, 9.043, 11.759], [9.995, 9.21, 8.724], [9.811, 8.613, 10.181], [0.634, 1.743, 14.465], [6.322, 9.556, 6.238], [4.019, 7.942, 6.656], [8.679, 4.283, 8.511], [5.092, 5.681, 10.06], [8.358, 8.01, 12.284], [1.177, 5.092, 6.52], [6.14, 9.698, 7.856], [0.122, 8.522, 5.675], [1.156, 1.422, 12.926], [4.744, 5.787, 8.518], [5.435, 4.437, 5.903], [9.903, 0.354, 8.773], [4.805, 5.852, 11.661], [5.652, 0.36, 5.577], [0.051, 3.935, 6.298], [4.974, 4.273, 12.25], [9.838, 3.474, 7.693], [5.2, 2.809, 10.077], [8.956, 8.503, 7.711], [1.644, 0.562, 10.419], [2.236, 1.072, 11.821], [6.297, 2.226, 9.044], [4.578, 7.365, 8.092], [5.369, 8.294, 5.824], [9.338, 4.465, 5.344], [6.837, 8.186, 11.802], [8.583, 6.984, 5.433], [2.973, 9.179, 6.565], [0.155, 2.566, 10.036], [1.333, 9.26, 6.522], [5.412, 1.902, 7.739], [3.132, 2.483, 11.687], [9.041, 8.372, 6.09], [5.972, 9.432, 12.531], [1.845, 1.586, 6.421], [8.928, 10.494, 11.896], [5.596, 4.886, 7.465], [4.731, 2.812, 11.591], [6.231, 9.908, 9.435], [3.397, 1.702, 6.011], [0.554, 4.454, 11.91], [3.217, 5.222, 8.204], [0.969, 8.95, 8.079], [6.674, 5.241, 5.204], [6.304, 8.05, 23.128], [8.34, 1.06, 17.514], [10.261, 6.311, 23.502], [2.538, 7.18, 17.203], [7.482, 2.598, 16.366], [6.283, 2.331, 19.469], [2.203, 9.807, 23.549], [5.008, 9.799, 23.498], [2.521, 4.552, 21.725], [10.302, 4.563, 21.538], [3.567, 9.765, 19.922], [6.175, 8.433, 15.868], [2.203, 6.302, 23.543], [7.777, 1.053, 21.737], [6.303, 1.05, 23.125], [7.449, 9.804, 23.555], [9.228, 4.66, 18.906], [10.308, 1.054, 21.542], [8.228, 4.163, 17.342], [10.253, 2.815, 23.492], [2.527, 1.052, 21.734], [8.586, 9.011, 16.389], [5.058, 8.044, 21.54], [7.78, 8.057, 21.744], [4.306, 7.556, 16.106], [7.865, 3.241, 14.575], [0.593, 3.357, 14.57], [5.05, 4.549, 21.532], [2.197, 2.806, 23.544], [6.31, 10.407, 18.938], [6.931, 9.879, 16.996], [8.903, 9.812, 19.907], [4.576, 0.916, 19.315], [10.31, 8.068, 21.549], [9.418, 6.755, 17.696], [7.774, 4.558, 21.732], [3.641, 6.301, 22.015], [7.444, 2.804, 23.543], [8.892, 6.307, 22.028], [1.053, 4.556, 23.122], [4.479, 4.454, 16.014], [5.056, 1.046, 21.537], [8.914, 2.848, 19.856], [5.006, 6.295, 23.494], [2.552, 8.125, 18.945], [5.841, 5.982, 16.21], [9.846, 7.98, 19.34], [5.743, 7.522, 19.512], [5.002, 2.802, 23.491], [8.901, 6.312, 20.027], [7.246, 8.053, 18.347], [1.059, 8.057, 23.132], [1.054, 1.056, 23.126], [3.608, 9.019, 14.964], [3.643, 9.803, 22.02], [7.449, 6.3, 23.553], [8.887, 2.807, 22.018], [6.3, 5.674, 19.232], [10.259, 9.815, 23.513], [3.638, 2.803, 22.014], [5.766, 3.302, 17.08], [3.467, 5.934, 15.04], [4.588, 8.191, 18.071], [7.685, 7.01, 16.497], [0.942, 5.964, 14.091], [6.299, 4.551, 23.12], [7.961, 1.092, 19.492], [8.896, 9.807, 22.032], [2.528, 8.055, 21.737], [5.309, 4.006, 19.074], [3.712, 2.846, 19.86], [3.723, 6.497, 19.906], [3.988, 0.804, 17.493], [3.898, 0.806, 15.43], [1.64, 0.975, 15.475], [0.799, 8.334, 15.428], [3.711, 4.566, 17.823], [0.477, 4.494, 18.084], [8.018, 1.45, 13.146], [0.61, 6.328, 16.302], [3.772, 3.05, 14.771], [2.354, 4.477, 13.37], [9.472, 4.735, 13.726], [1.096, 6.852, 19.539], [2.136, 4.814, 19.39], [8.861, 6.216, 15.175], [3.37, 6.304, 12.186], [1.952, 7.909, 13.678], [0.804, 9.124, 18.392], [0.047, 10.006, 16.412], [6.383, 0.876, 15.661], [0.484, 8.821, 12.497]]}, "notes_on_the_results": {"known_limit": "Where our DFT code holds a lanthanide's 4f shell in the core, it uses pslibrary's PAW files with an added f projector. That projector was set by agreement with VASP, so a repeat in VASP isn't wholly independent. "}, "run_times": ["melt and quench of 2 cells with the learned potential PET-MAD, 64 runs (164 atoms): 1,963 to 4,196 s each on 4 vCPUs (AMD EPYC, Intel Xeon).", "r²SCAN relaxation in VASP, 128 runs (164 atoms): 984 to 3,728 s each on 16 vCPUs (AMD EPYC, Intel Xeon).", "HSE06 single point in VASP, 4 runs (164 atoms): 1,331 to 1,927 s each on 16 vCPUs (AMD EPYC, Intel Xeon)."]}